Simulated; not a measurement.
{"formula": "Ba5Ca2Ta3O15", "space_group": "I4/m", "property": "Bader charges", "method": {"name": "r²SCAN, with Bader's analysis of the density", "program": "our DFT code", "known_error": "In our tests on over 100 crystals, our DFT code's and VASP's mean charges of an element differed by 0.01 e in the median, and by about 0.3 e at most, in perchlorates, where our DFT code's match a calculation with all the electrons."}, "notes": ["Sites are numbered by element in the order of the structure's list, and are given only where an element's atoms differ by 0.05 e or more.", "A Bader charge is not an oxidation state: in a salt it's usually smaller, and in an alloy it also counts how the atoms share the space.", "Our own script averages the atoms' charges, and gives any maximum of the density on a bond between two like atoms of a non-metal or metalloid to those atoms.", "Electrons between the atoms, as in an electride, count as an atom's unless the density has a maximum there.", "The values leave out spin–orbit coupling.", "The remaining notes are on the crystal's structure and ground state.", "Without a U, r²SCAN can turn an insulating oxide or halide with moments into a metal.", "r²SCAN can give a metal moments that are too large, or that the real one lacks, and can choose the wrong order."], "caution": "The crystal's structure or ground state is in some doubt; see the notes after the results.", "values": {"mean_charges_e": {"Ba": 1.6, "Ca": 1.57, "Ta": 2.96, "O": -1.33}, "charges_of_unlike_sites_e": {"O1": -1.37, "O2": -1.34, "O3": -1.36, "O4": -1.34, "O5": -1.3, "O6": -1.33, "O7": -1.32}, "mean_basin_volumes_Å3": {"Ba": 23.0, "Ca": 10.8, "Ta": 9.0, "O": 14.1}}, "structure": {"cell": {"a": 13.355, "c": 8.415}, "sites": [["Ba", "4d", 0, 0.5, 0.25], ["Ba", "16i", 0.1012, 0.1987, 0.2469], ["Ca", "8h", 0.2016, 0.4005, 0], ["Ta", "2a", 0, 0, 0], ["Ta", "2b", 0, 0, 0.5], ["Ta", "8h", 0.0975, 0.6969, 0], ["O", "4e", 0, 0, 0.2466], ["O", "8h", 0.0471, 0.3272, 0], ["O", "8h", 0.0558, 0.8618, 0], ["O", "8h", 0.1278, 0.5575, 0], ["O", "8h", 0.2394, 0.74, 0], ["O", "8h", 0.3566, 0.4725, 0], ["O", "16i", 0.0967, 0.7096, 0.232]], "relaxed_in": "r²SCAN", "starting_structure": "a calculated one from the Materials Project"}, "ground_state": {"method": "r²SCAN", "program": "our DFT code", "energy_above_hull_meV_per_atom": 40, "magnetic_order": "ferromagnetic", "kind_of_order_is_decided_in_this_method": false}, "notes_on_the_results": {"notes": ["The remaining notes are on the crystal's structure and ground state.", "The magnetic order is undecided, since a rougher run with opposed spins, which are slight within the atomic spheres, ended near or below parallel spins and wasn't followed up.", "The ground state's Fermi level lies about 0.2 eV below a gap of about 4.0 eV, with 2 holes between them for every 50 atoms. A functional without exact exchange, or a high symmetry, can spread out a carrier that the real crystal traps."]}, "run_times": {"this_property": ["Our DFT code, r²SCAN single point with Bader charges (50 atoms, 160 k-points, spin-polarised): 3.7 min on 16 vCPUs (AMD EPYC)."]}}